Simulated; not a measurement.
{"formula": "Ba2Mg2P3", "space_group": "C2/m", "property": "phonon spectrum", "method": {"name": "harmonic phonons by finite displacements in r²SCAN+rVV10", "program": "The DFT code for the forces and phonopy 4.13 for the interpolation, with our own scripts for the force constants and sums", "known_error": "In our tests of r²SCAN on insulators without moments, the highest optical frequency at Γ, without any longitudinal shift, was typically 1.3% from the measured one (91 crystals) and the entropy at 298 K 1.2% (62), with nine in ten within about 6 and 4%, but one soft polar mode was 30% too low."}, "notes": ["The force constants are from frozen waves at 6 distinct wavevectors, on a superlattice that is at least 8 Å across.", "The LO–TO splitting is from Born charges and ε∞ found by perturbation theory with r²SCAN.", "On a superlattice under 10 Å across the displacements may be off by 5% or more, since it has few of the long waves on which they rest.", "The sums over the modes are given whether or not the crystal survives to each temperature, and leave out anharmonicity and thermal expansion.", "An instability between the calculated wavevectors could be missed, as could a weak one to a uniform strain.", "The Debye temperature is that of a Debye spectrum with the same mean frequency, and can lie far from the usual one, which rests on the sound waves.", "The dispersion's lines are in the reciprocal axes of the conventional cell, and run from Γ up to the wave that doubles the primitive cell. A point with * is interpolated, which is least sure for the lowest branches, and can make a real mode imaginary. At ζ = 0 the longitudinal modes have their shift for that direction. On a superlattice under 10 Å across, a low mode with * can be off by half or more, as one was in our test of HfVGe.", "Wavevectors q are in the reciprocal axes of the conventional cell."], "caution": "The crystal's structure or ground state is in some doubt; see the notes after the results.", "values": {"has_imaginary_modes": false, "highest_frequency_cm-1": 397, "optical_frequencies_at_gamma_cm-1": [61, 65, 65, 75, 76, 80, 94, 99, 100, 105, 113, 123, 129, 146, 148, 154, 166, 167, 172, 182, 183, 184, 202, 213, 232, 237, 239, 263, 271, 281, 286, 291, 305, 309, 311, 311, 345, 354, 397], "frequencies_at_zone_boundary_cm-1": {"q = (0, 0, 1/2)": [41, 45, 47, 47, 65, 70, 75, 77, 78, 84, 93, 97, 104, 113, 122, 137, 148, 148, 155, 156, 165, 177, 185, 194, 195, 204, 209, 237, 239, 245, 264, 276, 282, 285, 292, 305, 309, 311, 320, 352, 363, 396], "q = (1, 0, 0)": [48, 57, 63, 63, 65, 66, 71, 71, 85, 103, 103, 103, 107, 109, 123, 126, 137, 148, 153, 167, 167, 176, 177, 184, 187, 200, 213, 226, 240, 247, 264, 274, 285, 292, 294, 303, 309, 311, 324, 352, 360, 395], "q = (1, 0, 1/2)": [49, 54, 55, 57, 60, 70, 73, 76, 88, 94, 96, 99, 109, 116, 121, 128, 136, 149, 149, 155, 167, 175, 183, 184, 200, 213, 216, 235, 237, 239, 262, 278, 281, 286, 291, 305, 309, 311, 322, 353, 366, 397], "q = (1/2, 1/2, 1/2)": [66, 68, 77, 77, 84, 85, 85, 88, 89, 95, 96, 102, 140, 144, 161, 167, 171, 177, 181, 182, 193, 193, 201, 201, 207, 212, 214, 223, 224, 258, 262, 265, 272, 285, 286, 289, 301, 315, 318, 336, 343, 387], "q = (1/2, 1/2, 0)": [68, 69, 75, 76, 82, 85, 87, 89, 90, 94, 97, 99, 142, 154, 155, 162, 175, 177, 179, 184, 189, 190, 200, 204, 208, 214, 216, 223, 224, 257, 261, 266, 272, 284, 286, 290, 301, 314, 320, 336, 343, 387]}, "dispersion_cm-1": {"(ζ, 0, 0)": {"ζ = 0": [0, 0, 0, 61, 65, 66, 75, 76, 80, 94, 99, 100, 105, 113, 123, 134, 148, 154, 156, 166, 172, 180, 183, 184, 187, 205, 213, 233, 237, 246, 263, 275, 281, 286, 291, 305, 309, 311, 313, 354, 371, 397], "ζ = 1/2*": [32, 38, 58, 60, 64, 68, 72, 73, 82, 90, 96, 100, 106, 112, 123, 134, 148, 149, 154, 166, 169, 177, 182, 184, 187, 203, 213, 229, 238, 245, 264, 275, 286, 289, 292, 303, 309, 311, 318, 352, 367, 396], "ζ = 1": [48, 57, 63, 63, 65, 66, 71, 71, 85, 103, 103, 103, 107, 109, 123, 126, 137, 148, 153, 167, 167, 176, 177, 184, 187, 200, 213, 226, 240, 247, 264, 274, 285, 292, 294, 303, 309, 311, 324, 352, 360, 395]}, "(0, ζ, 0)": {"ζ = 0": [0, 0, 0, 62, 65, 65, 75, 76, 80, 94, 99, 100, 105, 118, 123, 129, 146, 154, 166, 167, 170, 172, 182, 183, 185, 202, 213, 232, 237, 239, 263, 271, 281, 286, 301, 305, 311, 311, 345, 348, 354, 397], "ζ = 1/2*": [68, 68, 74, 77, 81, 84, 85, 89, 92, 94, 98, 98, 143, 154, 155, 162, 173, 178, 179, 183, 190, 190, 201, 202, 207, 214, 214, 223, 226, 258, 260, 267, 272, 283, 286, 290, 302, 315, 320, 335, 344, 387], "ζ = 1": [48, 57, 63, 63, 65, 66, 71, 71, 85, 103, 103, 103, 107, 109, 123, 126, 137, 148, 153, 167, 167, 176, 177, 184, 187, 200, 213, 226, 240, 247, 264, 274, 285, 292, 294, 303, 309, 311, 324, 352, 360, 395]}, "(0, 0, ζ)": {"ζ = 0": [0, 0, 0, 61, 65, 66, 75, 76, 80, 94, 99, 100, 105, 113, 123, 142, 147, 148, 154, 166, 170, 172, 183, 184, 193, 208, 213, 236, 237, 247, 263, 275, 281, 286, 291, 305, 309, 311, 320, 354, 361, 397], "ζ = 1/4*": [24, 25, 40, 56, 60, 65, 76, 76, 81, 92, 97, 102, 102, 113, 123, 138, 148, 149, 152, 163, 165, 176, 184, 186, 198, 207, 209, 237, 238, 245, 264, 275, 282, 285, 292, 305, 309, 311, 320, 353, 362, 397], "ζ = 1/2": [41, 45, 47, 47, 65, 70, 75, 77, 78, 84, 93, 97, 104, 113, 122, 137, 148, 148, 155, 156, 165, 177, 185, 194, 195, 204, 209, 237, 239, 245, 264, 276, 282, 285, 292, 305, 309, 311, 320, 352, 363, 396]}}, "density_of_states": {"bin_width_cm-1": 20, "percent_of_modes": [0, 1, 2, 12, 12, 3, 4, 7, 8, 9, 6, 6, 4, 5, 6, 5, 4, 4, 0, 2]}, "mean_frequency_cm-1": 189, "mean_frequency_by_element_cm-1": {"Ba": 87, "Mg": 238, "P": 224}, "debye_temperature_of_the_mean_frequency_K": 363, "widest_gap_cm-1": 16, "branch_groups": [{"branches": 41, "range_cm-1": [0, 371], "kinetic_energy_percent": {"P": 41, "Ba": 29, "Mg": 29}}, {"branches": 1, "range_cm-1": [387, 397], "kinetic_energy_percent": {"P": 99}}], "zero_point_energy_meV_per_atom": 35.1, "vibrational_free_energy_meV_per_atom": {"50 K": 35, "100 K": 31, "200 K": 13, "298 K": -15, "600 K": -143, "1000 K": -373}, "vibrational_entropy_J_per_K_mol_atoms": {"50 K": 3.4, "100 K": 10.6, "200 K": 23.0, "298 K": 31.8, "600 K": 48.5, "1000 K": 61.1}, "isochoric_heat_capacity_J_per_K_mol_atoms": {"50 K": 6.6, "100 K": 14.4, "200 K": 21.0, "298 K": 23.0, "600 K": 24.4, "1000 K": 24.8}, "isochoric_specific_heat_at_298_K_J_per_g_K": 0.386, "mean_on_site_force_constant_N_per_m": {"Ba": 70, "Mg": 89, "P": 102}, "rms_displacement_along_one_axis_at_298_K_Å": {"Ba": 0.097, "Mg": 0.099, "P": 0.092}, "rms_displacement_along_one_axis_at_0_K_Å": {"Ba": 0.039, "Mg": 0.058, "P": 0.053}, "rms_displacement_by_axis_at_298_K_Å": {"Ba": {"a": 0.096, "b": 0.099, "c": 0.091}, "Mg": {"a": 0.097, "b": 0.095, "c": 0.104}, "P": {"a": 0.089, "b": 0.097, "c": 0.09}}}, "structure": {"cell": {"a": 16.859, "b": 4.404, "c": 12.361, "beta": 126.41}, "sites": [["Ba", "4i", 0.1146, 0, 0.4621], ["Ba", "4i", 0.2272, 0, 0.8285], ["Mg", "4i", 0.0859, 0, 0.1501], ["Mg", "4i", 0.4644, 0, 0.1821], ["P", "4i", 0.1073, 0, 0.9564], ["P", "4i", 0.3529, 0, 0.7095], ["P", "4i", 0.4385, 0, 0.3881]], "relaxed_in": "r²SCAN+rVV10", "starting_structure": "a calculated one from the Alexandria database"}, "ground_state": {"method": "r²SCAN+rVV10", "program": "dft", "energy_above_hull_meV_per_atom": 11, "magnetic_order": "none"}, "notes_on_the_results": {"notes": ["The optical frequencies at Γ are without the shift of the longitudinal modes, which takes none above the highest.", "The zone's boundary is listed only where a wave doubles the cell. The softest mode there has 77% of its kinetic energy on Ba, 13% on P and 10% on Mg, and moves the atoms mostly along b. Ba moves furthest.", "The remaining notes are on the crystal's structure and ground state.", "At its size, the gap in r²SCAN+rVV10 is typically 20 to 40% too narrow, by our tests, and can be under half the real one."]}, "run_times": {"this_property": ["r²SCAN+rVV10 single point, 118 runs: from 12 s (14 atoms, 160 k-points) to 49 s (28 atoms, 80 k-points) on 16 vCPUs (AMD EPYC), summing to 61 min.", "r²SCAN DFPT permittivity and Born charges with their ground state (14 atoms, 120 k-points, 540-point k-mesh for the density and further k-points of its own for the field's response): 2.5 min on 16 vCPUs (AMD EPYC).", "phonopy, phonon spectrum and thermal properties from given force constants (14 atoms): 4 s on 4 vCPUs (AMD EPYC).", "phonopy, phonon density of states from given force constants (14 atoms): 3 s on 4 vCPUs (AMD EPYC).", "phonopy, phonon dispersion from given force constants (14 atoms): 1 s on 4 vCPUs (AMD EPYC).", "Together these used 17 vCPU-hours."]}}